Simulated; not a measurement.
{"formula": "Fe2AlO4", "space_group": "I-4m2", "property": "orbital make-up of the electronic states", "method": {"name": "r²SCAN+U (U = 2.5 eV on Fe), with Löwdin's projections of the states", "program": "our DFT code", "known_error": "In our tests on eleven compounds of Cr to Ni, VASP's U, which acts on other orbitals than our DFT code's, gave the d states 1 to 9 points more of the valence edge, in one made the lowest empty state another band's, and moved the d states' centre up by up to 0.4 eV and the anion's p down by up to 0.6 in the five where those were compared, while another choice of orbitals often changes a share by 10 to 60% of itself."}, "notes": ["Our DFT code projects the states on free atoms' orbitals, made orthogonal by Löwdin's method, and our own script averages over energy, so counts and shares are approximate.", "A shell's centre is the mean energy of the middle 80% of its filled states, over all its element's atoms, and its marks are the means around their 10% and 90% points. Its count includes its share of the bonds, so a formally empty shell has one too.", "What a shell has below the lowest energy that is counted, as in the 2s bands of N, O and F, is left out, so its count can be short.", "Energies are from the valence-band top, and states are counted down to −12 eV. A shell may have gaps between its marks, so its centre is a mean and needn't be a level. Weight in a distant band can pull a mark far out, and the centre too.", "The U lowers the filled states of the shell that it acts on and raises the empty ones, so these figures depend on its size.", "The shares of the highest filled and the lowest empty state are means over any states that are degenerate with them. Those within 0.3 eV can differ, since a flatter band nearby can outweigh that state.", "The rest of the states lies in shells that aren't named, such as most elements' outer s, or in no orbital, as between the atoms. Most metals' empty p shells aren't projected on, so their neighbours' counts and shares take in part of that weight.", "The remaining notes are on the crystal's structure and ground state.", "In our tests on oxides, the gap in r²SCAN with a U missed measured ones by 0.5 eV on average, and was about as often too wide as too narrow.", "r²SCAN+U can choose the wrong magnetic order, or give one to a crystal that really has none.", "With a U, an order of the d orbitals can distort a crystal far more than it really does."], "caution": "The crystal's structure or ground state is in some doubt; see the notes after the results.", "structure": {"cell": {"a": 5.88, "c": 8.252}, "sites": [["Fe", "8i", 0.2445, 0, 0.3742], ["Al", "2a", 0, 0, 0], ["Al", "2c", 0, 0.5, 0.25], ["O", "8i", 0.2482, 0, 0.1271], ["O", "8i", 0.2542, 0, 0.6231]], "relaxed_in": "r²SCAN+U (U = 2.5 eV on Fe)", "starting_structure": "a calculated one from the Materials Project"}, "values": {"filled_shells": {"Fe 3d": {"electrons_per_atom": 5.9, "centre_eV": -5.78, "lower_mark_eV": -7.8, "upper_mark_eV": -1.6}, "Al 3p": {"electrons_per_atom": 0.7, "centre_eV": -5.77, "lower_mark_eV": -7.8, "upper_mark_eV": -3.1}, "O 2p": {"electrons_per_atom": 5.2, "centre_eV": -4.7, "lower_mark_eV": -7.5, "upper_mark_eV": -2.3}}, "shares_within_0.3_eV_of_the_valence_band_top_percent": {"Fe 3d": 89, "O 2p": 9, "the rest": 1}, "shares_within_0.3_eV_of_the_conduction_band_bottom_percent": {"Fe 3d": 91, "O 2p": 8, "the rest": 1}, "shares_of_the_highest_filled_state_percent": {"Fe 3d": 89, "O 2p": 10, "the rest": 1}, "shares_of_the_lowest_empty_state_percent": {"Fe 3d": 91, "O 2p": 7, "Al 3p": 1, "the rest": 2}}, "ground_state": {"method": "r²SCAN+U", "program": "our DFT code", "energy_above_hull_meV_per_atom": 62, "magnetic_order": "antiferromagnetic", "kind_of_order_is_decided_in_this_method": false}, "notes_on_the_results": {"notes": ["The remaining notes are on the crystal's structure and ground state.", "The crystal's structure is within 0.1 Å of space group Fd-3m.", "The crystal's relaxation began in space group Fd-3m with 14 atoms in the primitive cell, and didn't keep that symmetry.", "Another structure of this formula, one from the Materials Project in space group Imma, which starts out like the crystal and relaxes to a lower minimum, lies 6 meV per atom below the crystal.", "Against the structure on which the magnetic orders were first compared, the lowest one's relaxation shifts atoms by up to 0.04 Å.", "The electrons with a U may settle in several states, and this is the lowest that a search found in this cell."]}, "run_times": {"this_property": ["Our DFT code, r²SCAN+U single point with density of states (28 atoms, 100 k-points, 700-point k-mesh for the density of states, spin-polarised): 1.7 min on 16 vCPUs (AMD EPYC)."]}}